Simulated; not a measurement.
{"formula": "HgZnSe2", "space_group": "Pmn2_1", "property": "effective masses", "method": {"name": "r²SCAN+rVV10 without spin–orbit coupling or phonons, as the bare bands' conductivity masses, averaged over each edge's carriers at 300 K", "program": "The DFT code and BoltzTraP2 26.3.1"}, "notes": ["A carrier's mass is the harmonic mean over directions.", "The distance to the next band is the least at one k-point, among the states within 0.1 eV of the edge.", "A density-of-states mass gives the effective density of states at 300 K, and can lie under the conductivity mass where a band isn't parabolic.", "Spin–orbit coupling on its heavy atoms can change the masses markedly."], "caution": "Some of these results are doubtful; see the notes after them.", "structure": {"cell": {"a": 4.133, "b": 8.349, "c": 5.893}, "sites": [["Hg", "2a", 0, 0.1431, 0], ["Zn", "2a", 0, 0.6184, 0.0017], ["Se", "2a", 0, 0.3952, 0.7301], ["Se", "2a", 0, 0.864, 0.7813]], "relaxed_in": "r²SCAN+rVV10", "starting_structure": "a calculated one from the Alexandria database"}, "values": {"electron_mass_mₑ": 0.057, "electron_masses_by_direction_mₑ": {"along a": 0.052, "along b": 0.055, "along c": 0.064}, "electron_density_of_states_mass_mₑ": 0.05, "effective_density_of_conduction_states_at_300_K_per_cm3": 2.8e+17, "conduction_bottom_at": "Γ", "distance_to_the_next_conduction_band_eV": 2.13, "hole_mass_mₑ": 0.49, "hole_masses_by_direction_mₑ": {"along a": 0.2, "along c": 0.93, "along b": 13}, "hole_density_of_states_mass_mₑ": 1.2, "effective_density_of_valence_states_at_300_K_per_cm3": 3.3e+19, "valence_top_at": "Γ", "distance_to_the_next_valence_band_eV": 0.05}, "ground_state": {"method": "r²SCAN+rVV10", "program": "dft", "energy_above_hull_meV_per_atom": 24, "magnetic_order": "none"}, "notes_on_the_results": {"notes": ["The gap of these bands, 0.34 eV, is well under HSE06's with spin–orbit coupling, 0.78, so a light band's mass is probably too light.", "The remaining notes are on the crystal's structure and ground state.", "Another structure of this formula, one from Alexandria in space group I-42d, lies 7 meV per atom below the crystal.", "In r²SCAN+rVV10, a gap as narrow as this crystal's is often half the real one, or less."], "on_the_method": {"known_error": "These bands' gap is far from HSE06's, which our tests don't cover, and a light band's mass can then be off by a factor of two or more."}}, "run_times": {"this_property": ["r²SCAN+rVV10 single point with band energies, 2 runs (8 atoms, 108 k-points): 11 s (bands at 1 k-point) and 24 s (bands at 60 k-points) on 4 vCPUs (AMD EPYC).", "r²SCAN+rVV10 single point with band energies, 5 runs (8 atoms, 108 k-points): from 14 s (bands at 251 k-points) to 18 s (bands at 257 k-points) on 16 vCPUs (AMD EPYC), summing to 81 s.", "BoltzTraP2, band interpolation and Boltzmann transport (8 atoms, 4 bands, 692 irreducible k-points): 22 s on 4 vCPUs (AMD EPYC).", "Together these used 25 vCPU-minutes."]}}